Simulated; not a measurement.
{"formula": "Cs4AuI7", "space_group": "C2/m", "property": "Bader charges", "method": {"name": "r²SCAN+rVV10, with Bader's analysis of the density", "program": "our DFT code", "known_error": "In our tests on over 100 crystals, our DFT code's and VASP's mean charges of an element differed by 0.01 e in the median, and by about 0.3 e at most, in perchlorates, where our DFT code's match a calculation with all the electrons."}, "notes": ["Sites are numbered by element in the order of the structure's list, and are given only where an element's atoms differ by 0.05 e or more.", "A Bader charge is not an oxidation state: in a salt it's usually smaller, and in an alloy it also counts how the atoms share the space.", "Our own script averages the atoms' charges, and gives any maximum of the density on a bond between two like atoms of a non-metal or metalloid to those atoms.", "Electrons between the atoms, as in an electride, count as an atom's unless the density has a maximum there.", "The values leave out spin–orbit coupling."], "caution": "The crystal's structure or ground state is in some doubt; see the notes after the results.", "values": {"mean_charges_e": {"Cs": 0.82, "Au": 0.06, "I": -0.48}, "charges_of_unlike_sites_e": {"I1": -0.38, "I2": -0.37, "I3": -0.31, "I4": -0.81}, "mean_basin_volumes_Å3": {"Cs": 41.0, "Au": 31.2, "I": 54.0}}, "structure": {"cell": {"a": 18.97, "b": 6.063, "c": 12.25, "beta": 119.07}, "sites": [["Cs", "4i", 0.2837, 0, 0.7089], ["Cs", "4i", 0.4486, 0, 0.2617], ["Au", "2a", 0, 0, 0], ["I", "2b", 0, 0.5, 0], ["I", "4i", 0.0698, 0, 0.2444], ["I", "4i", 0.2355, 0, 0.9904], ["I", "4i", 0.3457, 0, 0.4527]], "relaxed_in": "r²SCAN+rVV10", "starting_structure": "a calculated one from the Alexandria database"}, "ground_state": {"method": "r²SCAN+rVV10", "program": "our DFT code", "energy_above_hull_meV_per_atom": 80, "magnetic_order": "none"}, "notes_on_the_results": {"notes": ["The basins leave out 7% of the cell, where the density is under 0.001 electrons per bohr³.", "The remaining notes are on the crystal's structure and ground state.", "The ground state's bands, in r²SCAN+rVV10, touch or overlap only slightly, and that functional can close a real gap."]}, "run_times": {"this_property": ["Our DFT code, r²SCAN+rVV10 single point with Bader charges (12 atoms, 144 k-points, spin-polarised): 1.8 min on 16 vCPUs (Intel Xeon)."]}}